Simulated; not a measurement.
{"formula": "CuVO3", "space_group": "R-3", "property": "point defect", "of": {"defect": "interstitial H"}, "method": {"name": "DD-RSH-CAM supercell at one k-point, with the atoms held where r²SCAN left them after a search in PBEsol, and corrected for its size", "program": "VASP 6.6.1, with our DFT code for the band gap and the permittivities, and pydefect 0.10.1 for the correction", "known_error": "This sort of defect wasn't checked systematically, but donors' levels deeper than 0.1 eV were 0.4 eV from measured ones on average, and anion vacancies' 0.2 eV."}, "notes": ["Charges from +1 to −1 were calculated, in a supercell of 80 atoms whose images lie 9.9 Å apart. There, at one mean-value k-point, away from Γ, VASP relaxed twelve defect structures with PBEsol, and then, with r²SCAN, the best at each charge that the defect held. A relaxation stops, often at its first step in the second functional, once it is predicted to gain under 4 meV more in the first or 8 meV in the second, and that gain is counted. One that runs out of steps may have up to 50 meV left. The size correction (after Kumagai and Oba) uses a static permittivity of 17 to 46 by axis.", "Only its likeliest places were calculated, so a lower one may have been missed.", "The remaining notes are on the crystal's structure and ground state.", "r²SCAN puts Cu's and Ag's filled d levels too high, so such a compound's gap is typically 0.8 to 1.5 eV too narrow, and can close."], "caution": "Some of these results are doubtful; see the notes after them.", "values": {"stable_charges": null, "transition_levels": null}, "structure": {"cell": {"a": 4.929, "c": 14.059}, "sites": [["Cu", "6c", 0, 0, 0.1415], ["V", "6c", 0, 0, 0.3552], ["O", "18f", 0.0078, 0.37, 0.9237]], "relaxed_in": "r²SCAN", "starting_structure": "a calculated one from the Materials Project"}, "ground_state": {"method": "r²SCAN", "program": "our DFT code", "energy_above_hull_meV_per_atom": 0, "magnetic_order": "none"}, "notes_on_the_results": {"notes": ["VASP then ran DD-RSH-CAM on five of the defect's structures and on the perfect cell, with the atoms held. Those are the states that were stable in r²SCAN or might become so, and the hybrid hasn't tested any other charge. The valence-band top is the perfect cell's highest level, moved by r²SCAN's step from its k-point to the true top, and the gap of 1.7 eV is DD-RSH-CAM's by our DFT code. DD-RSH-CAM's share of exact exchange falls from 100% at short range to 6% at long range, which is the inverse of the crystal's electronic permittivity, and is half way between at 0.3 Å. Where a band edge is made of d levels whose shell isn't full, DD-RSH-CAM's gap can be far too wide: by 1 to 3 eV in the monoxides from MnO to NiO (Liu et al., 2020, J. Phys.: Condens. Matter 32, 015502). In our tests it is 0.7 eV too wide in TiO₂, whose shell is empty, and in LiCoO₂, whose cobalt has no moment, it is 6.5 eV where HSE06 gives 4.2. In our tests DD-RSH-CAM gives Cu₂O its measured gap, but makes those of CuCl, CuBr and CuI 0.5 to 0.8 eV too wide.", "Its levels in DD-RSH-CAM aren't settled, since not every run finished soundly.", "Counting from the valence-band top, the study from r²SCAN's energies, in HSE06's gap of 1.5 eV, has (+1/0) at 0.95 eV; (0/−1) at 1.44 eV. That puts (+1/0) 0.50 eV and (0/−1) 0.01 eV below HSE06's conduction-band bottom.", "These further numbers aren't settled. By DD-RSH-CAM's own states, at +1 and −1, (+1/−1) lies 0.52 eV below the conduction-band bottom."]}, "run_times": {"this_property": ["Our DFT code, r²SCAN DFPT permittivity and Born charges with their ground state (10 atoms, 432 k-points, further k-points of its own for the field's response): 12 s on 16 vCPUs (AMD EPYC).", "Our DFT code, RPA@r²SCAN dielectric matrix at one q-point with its ground state (10 atoms, 9 k-points, 885 empty bands, 150 eV screening cutoff): 16 s on 4 vCPUs (AMD EPYC).", "Our DFT code, DD-RSH-CAM single point (10 atoms, 196 k-points): 51 s on 16 vCPUs (AMD EPYC).", "Our DFT code, DD-RSH-CAM's screened stand-in single point with band energies (10 atoms, 196 k-points, bands at 6 k-points): 1.9 min on 16 vCPUs (AMD EPYC).", "Our DFT code, r²SCAN single point (10 atoms, 98 k-points): 5 s on 4 vCPUs (AMD EPYC).", "Our DFT code, HSE06 single point with band energies (10 atoms, 196 k-points, bands at 6 k-points): 85 s on 16 vCPUs (AMD EPYC).", "Our DFT code, r²SCAN single point with band energies (10 atoms, 200 k-points, bands at 4 k-points): 5 s on 4 vCPUs (AMD EPYC).", "Our DFT code, r²SCAN DFPT Γ-point phonons, permittivity and Born charges with their ground state (10 atoms, 432 k-points, further k-points of its own for the field's response): 3.4 min on 4 vCPUs (Intel Xeon Platinum 8259CL).", "pydefect, finite-size charge corrections, 23 runs: 2 to 4 s each on 4 vCPUs (AMD EPYC), summing to 59 s.", "Its runs, timed or not, include those on the perfect crystal, and the semilocal search for the defect's structures."]}}